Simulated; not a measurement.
{"material": "amorphous Ge₃₁Si₈Se₆₁", "family": "chalcogenide glasses", "design": {"Ge": 31, "As": 0, "Sb": 0, "Si": 8, "Ga": 0, "chalcogens": {"Se": 100}}, "nominal_atomic_percent": {"Ge": 31, "Si": 8, "Se": 61.0}, "method": "A learned potential (a NEP fitted to r²SCAN-D3) cooled 16 melts of about 400 atoms from 1400 K at 0.5 K/ps in LAMMPS. The melts were cooled under 0.1 GPa, which was then released. The densities and neighbours are the potential's, at 300 K, over the 16 that stayed amorphous. The mean coordination counts an atom's neighbours, which lie within 1.18 times the sum of the covalent radii. The neighbours are counted in the same way. The rest are means over small cells, which the potential quenched faster. r²SCAN-D3 in the DFT code relaxed the atoms without spin, in a cell whose volume the potential had set, and HSE06 was run on the result. A gap lies between a cell's highest filled and lowest empty levels at Γ. The gap without tail states leaves about four orbitals per hundred atoms out of each band. The formation energy is from the elements' crystals, with no correction. The quench is many orders of magnitude faster than any real melt's, and the glass has no hydrogen or pores, so a deposited film may be denser or lighter. This composition may crystallise or unmix when it is really melted. In tests r²SCAN-D3 lowered the potential's resting cells by 20 to 75 meV/atom, so the potential's structures are approximate.", "check_against_measurements": {"summary": "This method's density was compared with 44 bulk chalcogenide glasses. It was 5% low on average and 12% low at worst, and a change between any two was off by 4.4% (root mean square). Between like glasses of one series it did no better than keeping the volume of an atom constant. The error follows the composition, for a reason that is unchecked. Ge–As–Se glasses with at most 25% Ge and at least 60% Se were 6 to 10% too light and GeS₂ 12%, while selenides with 33 to 40% Ge were within 2%, glasses with Ga within about 3%, and tellurides 0 to 5% too light. The number density is the same quantity over the known mean mass, so it has the same errors. No deposited film was compared, and nor was any gap, formation energy or coordination number.", "properties": {"density": {"bar": "met", "least_change_taken_as_resolved": "13%"}, "number density": {"bar": "met", "least_change_taken_as_resolved": "13%"}}}, "density_g_per_cm3": {"mean": 4.115, "standard_error": 0.011}, "atoms_per_nm3": {"mean": 33.976, "standard_error": 0.095}, "mean_coordination": {"mean": 2.768, "standard_error": 0.005}, "formation_energy_ev_per_atom": {"mean": -0.233, "standard_error": 0.002}, "r2scan_gap_ev": {"mean": 0.912, "standard_error": 0.109}, "r2scan_gap_without_tail_states_ev": {"mean": 1.74, "standard_error": 0.034}, "hse06_gap_ev": {"mean": 1.326, "standard_error": 0.117}, "hse06_gap_without_tail_states_ev": {"mean": 2.238, "standard_error": 0.035}, "each_glass_density_g_per_cm3": [4.146, 4.101, 4.164, 4.13, 4.111, 4.07, 4.068, 4.146, 4.183, 4.132, 3.992, 4.119, 4.123, 4.158, 4.102, 4.093], "neighbours": {"Ge": {"Ge": {"number": 0.29, "distance_angstrom": 2.584}, "Si": {"number": 0.002, "distance_angstrom": 2.442}, "Se": {"number": 3.287, "distance_angstrom": 2.464}}, "Si": {"Ge": {"number": 0.008, "distance_angstrom": 2.442}, "Si": {"number": 0.004, "distance_angstrom": 2.604}, "Se": {"number": 3.992, "distance_angstrom": 2.293}}, "Se": {"Ge": {"number": 1.67, "distance_angstrom": 2.464}, "Si": {"number": 0.524, "distance_angstrom": 2.293}}}, "small_cells": {"asked": 6, "relaxed": 6, "with_hse06": 6, "whose_relaxation_ended_early": 0, "with_crystalline_order": 0}, "run_times": ["a learned potential's quench at 0.5 K/ps in LAMMPS, 4 melts to a run, 4 runs (400 atoms): 6,166 to 7,473 s each on 4 vCPUs (AMD EPYC).", "a learned potential's quench of 6 small cells in LAMMPS (80 atoms): 316 s on 4 vCPUs (AMD EPYC).", "r²SCAN-D3 relaxation, 6 runs (80 to 82 atoms): 162 to 381 s each on 16 vCPUs (AMD EPYC, Intel Xeon).", "r²SCAN-D3 single point, 6 runs (80 to 82 atoms): 9 to 37 s each on 16 vCPUs (AMD EPYC, Intel Xeon).", "HSE06 single point, 6 runs (80 to 82 atoms): 28 to 55 s each on 16 vCPUs (AMD EPYC)."]}